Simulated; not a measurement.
{"formula": "CsFe(SO4)2", "space_group": "P-3", "property": "lattice thermal conductivity", "of": {"temperature_K": 300}, "method": {"name": "the phonons' Boltzmann equation with three-phonon, four-phonon and isotope scattering but none by spins, and wave-like tunnelling between branches, on forces from r²SCAN+U", "program": "The DFT code, and phono3py 4.13, with our own scripts for the force constants, the four-phonon rates and the isotopes' scattering", "known_error": "In our test of r²SCAN near 300 K on 44 crystals that are bonded in three dimensions, it lay typically 13% above single crystals' measured values and 50% above polycrystals', and one in ten was off by a factor of 2. None of those was a metal or a magnet, or held hydrogen. Our first tests had four-phonon rates from the quartic constants alone. With this record's method, on r²SCAN's or r²SCAN+rVV10's forces from the DFT code, 68 crystals' conductivities near 300 K lay a median of 12% above their measured values, and missed them by a factor of 1.3 on average. Most of those have no molecular ion."}, "notes": ["The crystal is taken as perfectly ordered, and any mixing of its elements on one kind of site, as in a solid solution, would usually lower the conductivity, and greatly if their masses differ widely.", "The conductivity is a mean over directions, for the perfect lattice as it is at 0 K, whether or not that survives to this temperature.", "The force constants were fitted to the forces in 58 randomly displaced supercells, with Born charges found by perturbation theory with PBEsol+U, on the crystal as relaxed in that, with a U of 3.5 eV on Fe.", "The strongest bonds set the cubic forces' share, which says little of a loosely held atom.", "The carriers' medians are weighted by the heat that each mode carries, and that of the free path needn't be the product of the other two. These medians follow whichever modes still carry the heat, so more scattering can raise them.", "The carriers' speed along a direction is only its part that way, and the figures that name no direction are of the mean.", "Branches are counted from the lowest at each wavevector.", "The phonons' mesh has 847 wavevectors, and a listed mode's share of the heat is that of all its equivalent wavevectors together. The modes nearest Γ also stand for the longer waves that the mesh misses, so their shares, and those of the lowest frequencies, depend on the mesh. The four-phonon rates are sampled at random, so the lifetime and share of a mode that is scattered mostly that way can be far off.", "Tunnelling between branches is in the conductivity, and is left out of the shares of the heat and of the medians.", "An element's sites are numbered in the order in which the structure lists them.", "The heat capacity and the diffusivity too are the vibrations' alone.", "Wavevectors q are in the reciprocal axes of the conventional cell.", "The remaining notes are on the crystal's structure and ground state.", "In our tests on oxides, the gap in r²SCAN with a U missed measured ones by 0.5 eV on average, and was about as often too wide as too narrow.", "r²SCAN+U can choose the wrong magnetic order, or give one to a crystal that really has none."], "structure": {"cell": {"a": 4.914, "c": 8.817}, "sites": [["Cs", "1a", 0, 0, 0], ["Fe", "1b", 0, 0, 0.5], ["S", "2d", "1/3", "2/3", 0.3095], ["O", "2d", "1/3", "2/3", 0.1446], ["O", "6g", 0.0753, 0.3609, 0.3661]], "relaxed_in": "r²SCAN+U (U = 2.5 eV on Fe)", "starting_structure": "a calculated one from the Materials Project"}, "values": {"conductivity_W_per_m_K": 1.7, "conductivity_by_axis_W_per_m_K": {"a": 2.2, "b": 2.2, "c": 0.81}, "isotopically_pure_conductivity_W_per_m_K": 1.7, "conductivity_in_100_nm_grains_W_per_m_K": 1.5, "conductivity_by_axis_within_one_100_nm_grain_W_per_m_K": {"a": 1.8, "b": 1.8, "c": 0.67}, "frequency_below_which_heat_is_carried_in_100_nm_grains_cm-1": {"50%": 70, "90%": 282}, "percent_of_heat_by_the_lowest_three_branches_in_100_nm_grains": 46, "lattice_thermal_diffusivity_mm2_per_s": 0.96, "isochoric_heat_capacity_MJ_per_m3_K": 1.79, "heat_carriers": {"median_free_path_nm": 5.6, "median_speed_km_per_s": 2.3, "median_lifetime_ps": 3.0, "percent_of_heat_capacity_that_carries_half_the_heat": 2.7}, "heat_carriers_along_the_best_direction": {"median_speed_km_per_s": 1.9, "median_lifetime_ps": 2.5, "percent_of_heat_capacity_that_carries_half_the_heat": 1.8}, "heat_carriers_along_the_worst_direction": {"median_speed_km_per_s": 1.5, "median_lifetime_ps": 5.2, "percent_of_heat_capacity_that_carries_half_the_heat": 0.46}, "frequency_below_which_heat_is_carried_cm-1": {"50%": 56, "90%": 256}, "percent_of_heat_by_frequency_cm-1": {"0 to 50": 46, "50 to 100": 22, "100 to 150": 11, "150 to 200": 7, "200 to 250": 3, "250 to 300": 3, "300 to 350": 3, "over 350": 4}, "percent_of_heat_by_branch": {"1": 15, "2": 18, "3": 21, "4": 4, "5": 11, "6": 7, "7 to 36": 23}, "modes_that_carry_the_most_heat": [{"branch": 2, "at": "q = (1/11, 0, 0)", "equivalent_wavevectors": 6, "frequency_cm-1": 21, "speed_km_per_s": 2.7, "lifetime_ps": 50, "percent_of_heat": 7.3}, {"branch": 3, "at": "q = (1/11, 0, 0)", "equivalent_wavevectors": 6, "frequency_cm-1": 31, "speed_km_per_s": 4.0, "lifetime_ps": 20, "percent_of_heat": 6.4}, {"branch": 3, "at": "q = (0, 0, 1/7)", "equivalent_wavevectors": 2, "frequency_cm-1": 16, "speed_km_per_s": 2.9, "lifetime_ps": 49, "percent_of_heat": 2.1}, {"branch": 3, "at": "q = (0, 1/11, 1/7)", "equivalent_wavevectors": 6, "frequency_cm-1": 38, "speed_km_per_s": 4.0, "lifetime_ps": 7.7, "percent_of_heat": 2.0}, {"branch": 3, "at": "q = (1/11, 0, 1/7)", "equivalent_wavevectors": 6, "frequency_cm-1": 36, "speed_km_per_s": 3.7, "lifetime_ps": 8.0, "percent_of_heat": 1.8}, {"branch": 2, "at": "q = (0, 1/11, 1/7)", "equivalent_wavevectors": 6, "frequency_cm-1": 24, "speed_km_per_s": 2.4, "lifetime_ps": 18, "percent_of_heat": 1.6}, {"branch": 1, "at": "q = (1/11, 0, 0)", "equivalent_wavevectors": 6, "frequency_cm-1": 18, "speed_km_per_s": 2.5, "lifetime_ps": 13, "percent_of_heat": 1.6}, {"branch": 1, "at": "q = (1/11, 0, 1/7)", "equivalent_wavevectors": 6, "frequency_cm-1": 18, "speed_km_per_s": 2.1, "lifetime_ps": 21, "percent_of_heat": 1.5}], "heat_capacity_weighted_anharmonic_linewidth_percent_of_frequency": 3.1, "cubic_forces_at_classical_thermal_displacements_percent_of_harmonic": 14, "four_phonon_percent_of_heat_carrying_phonons_scattering": 15, "tunnelling_percent_of_conductivity": 11}, "ground_state": {"method": "r²SCAN+U", "program": "dft", "energy_above_hull_meV_per_atom": 0, "magnetic_order": "antiferromagnetic"}, "notes_on_the_results": {"notes": ["The isotopes' scattering is by Tamura's formula, with each atom's density of modes from our own sum over 27,777 wavevectors, in place of phono3py's widths.", "The four-phonon rates are our own sum of the golden rule. Beside the quartic constants, their amplitude has the cubic ones in second order, which cancel much of the quartic term where stiff bonds swing.", "Resonances, which the three-phonon rates already count, are subtracted from the four-phonon ones, and a rate that then falls below zero is set to zero.", "The forces are those of the antiferromagnetic state that was calculated, at 0 K. Its spins then have less symmetry than the crystal, so the fit averages the force constants over their domains, and misses the harmonic forces by 0.7%. Heat that the spins carry is left out, and so is their scattering of phonons. That scattering would lower the lattice's part, above all where the spins are disordered. In our test at 300 K, MnF₂, MnO and MnTe, and NiO and Fe₂O₃ with a U, came out at 0.7 to 1.4 times their measured conductivities, but Cr₂O₃ at 3.4 times.", "The conductivity would be 17% higher without four-phonon scattering, and 1% higher in the relaxation-time approximation.", "Our own correction for the longest sound waves, which phono3py's mesh samples poorly, gives 10% of the conductivity.", "The grains' walls are taken to scatter every phonon. The conductivity in grains includes 0.20 W/(m K) of tunnelling, which was calculated again with the walls' scattering added to the modes' widths. The values by axis within one grain include tunnelling.", "Tunnelling isn't calculated again for the mean values without four-phonon scattering and with one isotope of each element, but is held at 0.20 W/(m K).", "By the fitted force constants, the lowest optical mode at Γ is 65 cm⁻¹, moving the atoms mostly perpendicular to c, with 60% of its kinetic energy on Cs and 22% on O (22% on O2); and the lowest mode of the waves that double the cell, at M, is 33 cm⁻¹, moving the atoms mostly along c, with 81% of its kinetic energy on Cs and 14% on O. Under 40 cm⁻¹ the fit can be off by tens of cm⁻¹, and can hide a weak instability. A mode can be low because its atoms are heavy, so these shares needn't show which atom is held most loosely.", "A separate calculation of its harmonic spectrum, by frozen waves, found no imaginary mode at its own wavevectors."]}, "run_times": {"this_property": ["Drawing of randomly displaced supercells: 3 s on 4 vCPUs (AMD EPYC).", "r²SCAN+U single point, 62 runs (spin-polarised): from 12 s (120 atoms, 1 k-point) to 78 s (120 atoms, 2×2×2 k-mesh) on 16 vCPUs (AMD EPYC), summing to 28 min.", "PBEsol+U single point, 2 runs (24 atoms, spin-polarised): 10 s (36 k-points) and 23 s (128 k-points) on 16 vCPUs (AMD EPYC).", "PBEsol+U relaxation (24 atoms, 36 k-points, spin-polarised, 6 steps): 17 s on 16 vCPUs (AMD EPYC).", "PBEsol+U single point with band energies, 2 runs (24 atoms, 128 k-points, spin-polarised): 21 s (bands at 14 k-points) and 41 s (bands at 108 k-points) on 16 vCPUs (AMD EPYC).", "PBEsol+U DFPT permittivity and Born charges with their ground state (24 atoms, 48 k-points, further k-points of its own for the field's response, spin-polarised): 79 s on 16 vCPUs (AMD EPYC).", "phono3py and our own script, phonon Boltzmann transport with three-phonon scattering and randomly sampled four-phonon processes, after a fit of force constants to given forces (12 atoms, 847 three-phonon q-points): 15 min on 16 vCPUs (Intel Xeon).", "Together these used 12 vCPU-hours."]}}